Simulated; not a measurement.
{"formula": "IrPdSb", "space_group": "P2_1/m", "property": "Bader charges", "method": {"name": "r²SCAN, with Bader's analysis of the density", "program": "our DFT code", "known_error": "In our tests on over 100 crystals, our DFT code's and VASP's mean charges of an element differed by 0.01 e in the median, and by about 0.3 e at most, in perchlorates, where our DFT code's match a calculation with all the electrons."}, "notes": ["A Bader charge is not an oxidation state: in a salt it's usually smaller, and in an alloy it also counts how the atoms share the space.", "Our own script averages the atoms' charges, and gives any maximum of the density on a bond between two like atoms of a non-metal or metalloid to those atoms.", "Electrons between the atoms, as in an electride, count as an atom's unless the density has a maximum there.", "The values leave out spin–orbit coupling."], "structure": {"cell": {"a": 4.14, "b": 4.051, "c": 6.361, "beta": 96.1}, "sites": [["Ir", "2e", 0.2495, 0.25, 0.4976], ["Pd", "2e", 0.8305, 0.25, 0.8454], ["Sb", "2e", 0.705, 0.25, 0.2373]], "relaxed_in": "r²SCAN", "starting_structure": "a calculated one from the Alexandria database"}, "values": {"mean_charges_e": {"Ir": -0.57, "Pd": -0.16, "Sb": 0.74}, "mean_basin_volumes_Å3": {"Ir": 17.7, "Pd": 17.8, "Sb": 17.5}}, "ground_state": {"method": "r²SCAN", "program": "our DFT code", "energy_above_hull_meV_per_atom": 91, "magnetic_order": "none"}, "run_times": {"this_property": ["Our DFT code, r²SCAN single point with Bader charges (6 atoms, 792 k-points): 36 s on 4 vCPUs (AMD EPYC)."]}}